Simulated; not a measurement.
{"formula": "PrNdO2Br2", "space_group": "P4mm", "property": "refractive index and optical absorption", "method": {"name": "r²SCAN+rVV10 by independent particles, moved to HSE06's gap, without excitons, local fields, phonons or spin–orbit coupling", "program": "our DFT code", "known_error": "We have no test with 4f electrons held in the core, and in our tests on 54 other crystals with direct gaps over 1.2 eV, it missed the refractive index measured below the gap by 3% on average."}, "notes": ["The 4f electrons of Pr and Nd are held in the core, so every transition from or to them is missing, and the real crystal can absorb light below these onsets.", "The remaining notes are on the crystal's structure and ground state.", "Pr and Nd are calculated as trivalent, with their 4f electrons held in the core, so those moments and levels are left out. Their PAW files are pslibrary's, regenerated with an added f projector that was set by agreement with VASP.", "Pr's filled 4f level can really lie above the anions' bands, and narrow the gap greatly.", "The gap in r²SCAN+rVV10 is usually too narrow, unless a real 4f level lies inside it."], "caution": "The crystal's structure or ground state is in some doubt; see the notes after the results.", "structure": {"cell": {"a": 4.081, "c": 7.396}, "sites": [["Pr", "1a", 0, 0, 0], ["Nd", "1b", 0.5, 0.5, 0.3199], ["O", "2c", 0.5, 0, 0.1627], ["Br", "1a", 0, 0, 0.5234], ["Br", "1b", 0.5, 0.5, 0.7982]], "relaxed_in": "r²SCAN+rVV10", "starting_structure": "a calculated one from the Open Quantum Materials Database"}, "values": {"refractive_index_at_long_wavelengths": 2.08, "electronic_permittivity": 4.31, "refractive_index_at_589_nm": 2.12, "refractive_index_at_589_nm_by_polarisation": {"across c": 2.14, "along c": 2.09}, "birefringence_at_long_wavelengths": 0.051, "birefringence_at_589_nm": 0.053, "abbe_number": 35, "onset_of_direct_absorption_at_1_per_μm_eV": 6.15, "onset_above_band_gap_eV": 0.59, "onset_of_direct_absorption_at_10_per_μm_eV": 6.25, "direct_absorption_at_589_nm_per_μm": 0, "efficiency_of_an_ideal_solar_cell_0.5_μm_thick_by_direct_absorption_percent": 0.0}, "ground_state": {"method": "r²SCAN+rVV10", "program": "our DFT code", "energy_above_hull_meV_per_atom": 1, "magnetic_order_without_4f_moments": "none"}, "notes_on_the_results": {"notes": ["Every transition is moved up by 0.73 eV, which makes the least direct gap 5.56 eV, as in HSE06. That is also its band gap.", "The transition across r²SCAN+rVV10's least direct gap, at Γ, is forbidden or nearly so: its Kane energy 2|p|²/m is under 0.01 eV. The first transition at that point whose mean Kane energy is 1 eV or more lies 0.94 eV higher.", "Direct absorption that is under 1 per μm, but can still matter in a thick piece, begins at the least direct gap of 5.56 eV.", "Some polarisation reaches 1 per μm at 6.07 eV, and at 6.18 eV all of them do, a spread of 0.10 eV. By axis, it is first reached at 6.18 eV across c and 6.07 eV along c.", "Up to 13 eV, the mean ε₂, smoothed by 0.1 eV, has a peak of 9.2 at 8.8 eV.", "The onsets share the error of HSE06's gap. In our tests on crystals other than halides to which it gave 4 to 6 eV, HSE06 missed 14 measured band gaps by 0.4 eV on average, nearly always too narrow, and 28 edges of absorption by as much, either way.", "The remaining notes are on the crystal's structure and ground state.", "The crystal's strongest bonds, judged by their lengths, formed layers before its relaxation, and now form a three-dimensional network."]}, "run_times": {"this_property": ["Our DFT code, HSE06 single point with band energies (6 atoms, 75 k-points, bands at 6 k-points): 45 s on 16 vCPUs (Intel Xeon).", "Our DFT code, r²SCAN+rVV10 single point with independent-particle optics (6 atoms, 128 k-points, 59 bands, k·p interpolation between the k-points): 29 s on 4 vCPUs (Intel Xeon).", "Our DFT code, r²SCAN+rVV10 single point with independent-particle optics (6 atoms, 128 k-points, 1 k-point for the optics, 25 empty bands): 15 s on 4 vCPUs (Intel Xeon).", "Together these used 15 vCPU-minutes."]}}